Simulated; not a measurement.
{"formula": "RbBi2", "space_group": "Fd-3m", "property": "sound speeds, the Debye temperature, and rough estimates of the thermal conductivity", "method": {"name": "Christoffel's equation for sound, starting from the crystal as relaxed in r²SCAN+D4", "program": "dft", "run_in": "r²SCAN+D4", "by_quantity": ["Debye temperature, longitudinal speed of sound, transverse speed of sound: r²SCAN+D4, from the elastic constants"], "in_general": "The elastic constants, from strained cells in the ground state's own method, give the speeds and the Debye temperature. Cahill's model gives the conductivity of a glass, and Slack's formula a rough one for the crystal, with no scattering calculated and the anharmonicity guessed from Poisson's ratio. In our test on 51 measured crystals, with r²SCAN's elastic constants, Slack's was typically off by a factor of 2.6, either way. The ground state's own program gives the stresses. Our own scripts fit the elastic constants to them, and apply the published formulas."}, "structure": {"origin_choice": 2, "cell": {"a": 9.586}, "sites": [["Rb", "8a", 0.125, 0.125, 0.125], ["Bi", "16d", 0.5, 0.5, 0.5]], "relaxed_in": "r²SCAN+D4", "starting_structure": "a calculated one from the Materials Project"}, "values": {"longitudinal_sound_speed_of_a_polycrystal_in_km/s": 2.47, "shear_sound_speed_of_a_polycrystal_in_km/s": 1.17, "Debye_mean_of_the_sound_speeds_in_km/s": 1.32, "highest_sound_speed_in_any_direction_in_km/s": 2.5, "lowest_sound_speed_in_any_direction_in_km/s": 1.15, "acoustic_impedance_of_a_polycrystal_in_MRayl": 18.8, "Debye_temperature_from_the_elastic_constants_in_K": 118, "least_lattice_thermal_conductivity_at_300_K_by_Cahill's_model_in_W/(m_K)": 0.24, "lattice_thermal_conductivity_at_300_K_by_Slack's_formula_in_W/(m_K)": null}, "notes_on_the_results": {"notes": ["Sound, from the elastic constants by the DFT code's r²SCAN+D4: in a polycrystal 2.47 km/s lengthwise and 1.17 in shear, from a bulk modulus of 32.6 GPa, a shear modulus of 10.4 GPa and a density of 7.59 g/cm³. Its acoustic impedance is 18.8 MRayl.", "The three waves' speeds in km/s are 2.50, 1.15 and 1.15 along a. Over all directions they range from 1.15 to 2.50.", "Debye temperature: 118 K, from a mean speed of 1.32 km/s, which is over the single crystal's directions and weights the slowest waves most.", "Cahill's model gives 0.24 W/(m K) at 300 K for the conductivity that its lattice would have as a glass, which is roughly the least that it could have.", "In r²SCAN+D4 it is a metal, whose electrons carry and scatter heat, so Slack's estimate is left out.", "A scan of these strained cells with the program dftd4 found no sharp step in D4."]}, "run_times": {"this_calculation": ["r²SCAN+D4 relaxation in a fixed cell for the elastic constants, 3 runs (6 atoms, 10×10×10 k-mesh): from 9 s (1 step) to 50 s (3 steps) on 16 vCPUs, summing to 94 s.", "dftd4, D4 dispersion coefficients under strain (6 atoms): 1 s on 4 vCPUs (AMD EPYC).", "Together these used 25 vCPU-minutes."]}}